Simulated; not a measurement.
{"formula": "Hf3Mn8In", "space_group": "P3m1", "property": "relaxed structure and formation energy", "method": {"name": "r²SCAN", "program": "dft", "known_error": "On magnetic metals in our tests, it missed measured formation enthalpies by 0.08 eV per atom and volumes by 2% on average. Its competing phases and elements may have used any of our builds. Put on one zero, their energies agreed within 0.13 meV per atom in nine of ten, but about one magnetic run in fifty ended in another state."}, "notes": ["A learned potential took the relaxation's first steps, and DFT finished it. No distortion of lower symmetry was looked for, except any that an order of spins or orbitals brings, so the crystal may be unstable against one.", "The values with spin–orbit coupling rest on a further run, with no atom moved and the spins started along c. All the others leave it out.", "The hull is built from a list of measured and predicted phases of these elements, in the same method. Most of those were relaxed by a learned potential and then loosely by DFT, which in a few left the potential's cell as it was.", "In our tests the cohesive energies of 22 transition metals missed by 0.4 eV per atom on average, and a compound carries its elements' errors in proportion.", "The states at the Fermi level are averaged over about 0.1 eV.", "A label such as Hf1 counts that element's sites, in the structure's order.", "Our list of phases has no other structure of this formula, so none was compared.", "A non-collinear magnetic order, of which none was calculated, may be lower.", "r²SCAN can give a metal moments that are too large, or that the real one lacks, and can choose the wrong order.", "r²SCAN's large moments on Mn made several metals' volumes over 5% too large in our tests."], "caution": "Some of these results are doubtful; see the notes after them.", "values": {"formation_energy_eV_per_atom": -0.142, "energy_above_hull_meV_per_atom": 13, "cohesive_energy_eV_per_atom": 4.08, "band_gap_eV": 0.0, "states_at_fermi_level_per_eV_per_atom": 0.68, "unenhanced_sommerfeld_coefficient_mJ_per_K2_per_mol_of_atoms": 1.59, "density_g_per_cm3": 9.47, "volume_Å3_per_atom": 15.92, "magnetic_order": "antiferromagnetic", "kind_of_order_is_decided_in_this_method": true, "net_moment_μB_per_formula_unit": 0.0, "formation_energy_with_spin_orbit_eV_per_atom": -0.145, "band_gap_with_spin_orbit_eV": 0.0, "states_at_fermi_level_with_spin_orbit_per_eV_per_atom": 0.68, "dimensions_of_bonding": 3, "is_polar": true, "nearest_neighbours_Å": {"Mn–Mn": 2.51, "Hf–Mn": 2.95, "Hf–Hf": 2.96, "Mn–In": 2.98}, "neighbours": {"Hf1": "1 Hf at 2.96 Å, 12 Mn (6 at 3.01, 3 at 3.03 and 3 at 3.04 Å) and 3 In at 3.17 Å", "Hf2": "12 Mn (6 at 2.95, 3 at 3.01 and 3 at 3.04 Å) and 4 Hf (1 at 2.96 and 3 at 3.21 Å)", "Hf3": "12 Mn (6 at 2.96, 3 at 3.00 and 3 at 3.05 Å), 1 In at 3.05 Å and 3 Hf at 3.21 Å", "Mn1": "6 Mn (3 at 2.52 and 3 at 2.56 Å) and 6 Hf (3 at 3.04 and 3 at 3.05 Å) [icosahedron]", "Mn2": "6 Mn (3 at 2.59 and 3 at 2.60 Å), 3 In at 3.03 Å and 3 Hf at 3.04 Å [icosahedron]", "Mn3": "6 Mn at 2.52 to 2.64 Å, 5 Hf (2 at 2.95, 1 at 3.00 and 2 at 3.01 Å) and 1 In at 2.98 Å [icosahedron]", "Mn4": "6 Mn at 2.51 to 2.66 Å, 4 Hf (2 at 2.96, 1 at 3.01 and 1 at 3.03 Å) and 2 In at 3.04 Å [icosahedron]", "In": "12 Mn (3 at 2.98, 3 at 3.03 and 6 at 3.04 Å) and 4 Hf (1 at 3.05 and 3 at 3.17 Å)"}, "lowest_mixture_of_other_formulas": [{"formula": "HfMn2", "space_group": "P6_3/mmc", "share_of_atoms": 0.724, "formation_energy_eV_per_atom": -0.192, "structure_is_from": "the Materials Project"}, {"formula": "Mn3In", "space_group": "P6_3/mmc", "share_of_atoms": 0.246, "formation_energy_eV_per_atom": -0.032, "structure_is_by_analogy": true}, {"formula": "Hf2In5", "space_group": "P4/mbm", "share_of_atoms": 0.031, "formation_energy_eV_per_atom": -0.251, "structure_is_from": "the Materials Project"}], "energy_above_that_mixture_meV_per_atom": 13}, "structure": {"cell": {"a": 5.17, "c": 8.257}, "sites": [["Hf", "1a", 0, 0, 0], ["Hf", "1a", 0, 0, 0.3586], ["Hf", "1b", "1/3", "2/3", 0.5026], ["Mn", "1c", "2/3", "1/3", 0.429], ["Mn", "1c", "2/3", "1/3", 0.932], ["Mn", "3d", 0.4963, 0.5037, 0.1856], ["Mn", "3d", 0.8381, 0.1619, 0.6776], ["In", "1b", "1/3", "2/3", 0.8716]], "relaxed_in": "r²SCAN", "before_relaxation": {"source": "a guess, made by putting other elements into a structure that a learned potential had relaxed, and scaling its cell", "space_group": "P3m1", "cell": {"a": 4.755, "c": 7.887}, "sites": [["Hf", "1a", 0, 0, 0], ["Hf", "1a", 0, 0, 0.3766], ["Hf", "1b", "1/3", "2/3", 0.5143], ["Mn", "1c", "2/3", "1/3", 0.4385], ["Mn", "1c", "2/3", "1/3", 0.939], ["Mn", "3d", 0.4934, 0.5066, 0.1882], ["Mn", "3d", 0.8383, 0.1617, 0.6962], ["In", "1b", "1/3", "2/3", 0.8803]]}}, "notes_on_the_results": {"notes": ["The formation energy is relative to hcp Hf, antiferromagnetic δ-Mn (lower in r²SCAN than its usual form) and tetragonal In.", "In its magnetic order, a distortion strains the crystal by up to 1.3% and shifts atoms by up to 0.07 Å, which is averaged out in the structure that is given."]}, "run_times": {"relaxation_and_ground_state": ["The learned potential PET-OMat, first guess at the structure, which DFT may not use (12 atoms): 10 s on 4 vCPUs (AMD EPYC).", "r²SCAN single point, 4 runs (12 atoms, spin-polarised): from 2.6 min (288 k-points, light settings) to 8.5 min (75 k-points) on 4 vCPUs (Intel Xeon), summing to 17 min.", "r²SCAN single point (12 atoms, 320 k-points, spin-polarised, light settings): 4.2 min on 16 vCPUs (Intel Xeon).", "r²SCAN relaxation, 15 runs (spin-polarised): from 34 s (12 atoms, 288 k-points, 8 steps) to 4.0 min (24 atoms, 128 k-points, 9 steps) on 16 vCPUs, summing to 28 min.", "r²SCAN single point, 24 runs (12 atoms, light settings): from 34 s (320 k-points) to 3.0 min (320 k-points, spin-polarised) on 4 vCPUs (Intel Xeon), summing to 33 min.", "r²SCAN single point, 50 runs (spin-polarised): from 18 s (12 atoms, 384 k-points, light settings) to 8.2 min (24 atoms, 192 k-points, light settings) on 16 vCPUs, summing to 60 min.", "r²SCAN single point, with its SCF unconverged (12 atoms, 320 k-points, spin-polarised, light settings): 21 min on 4 vCPUs (Intel Xeon).", "r²SCAN single point with band energies (24 atoms, 224 k-points, bands at 191 k-points, spin-polarised): 5.2 min on 16 vCPUs (Intel Xeon).", "r²SCAN single point with density of states (24 atoms, 54 k-points, 432-point k-mesh for the density of states, spin-polarised): 3.4 min on 16 vCPUs (Intel Xeon).", "r²SCAN+SOC single point with density of states (24 atoms, 54 k-points, 432-point k-mesh for the density of states): 5.2 min on 16 vCPUs (Intel Xeon).", "Together these used 33 vCPU-hours."]}}